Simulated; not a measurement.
{"formula": "La6NiAu2N", "space_group": "P2_1/c", "property": "electric field gradients and quadrupole couplings", "method": {"name": "r²SCAN", "program": "our DFT code", "known_error": "These runs use's own PAW data, which differ from the ground state's."}, "notes": ["The gradients are for atoms at rest. Vzz is the tensor's principal value of largest size. A coupling is the size of eQVzz/h, for the isotope's tabulated quadrupole moment Q (Stone, IAEA, INDC(NDS)-0833, 2021). A site's number counts its element's sites in the structure's order.", "Spin–orbit coupling is left out, which can move the gradients at and beside Au. In our tests it moved some heavy elements' by next to nothing, and Bi's in Bi₂Se₃ by over half."], "caution": "Some of these results are doubtful; see the notes after them.", "values": {"sites": {"La1": {"Vzz_1e21_V_per_m2": -14.1, "asymmetry": 0.9, "isotope": "139La", "quadrupole_coupling_size_MHz": 70.4, "highest_NQR_line_MHz": 13.8}, "La2": {"Vzz_1e21_V_per_m2": -11.8, "asymmetry": 0.29, "isotope": "139La", "quadrupole_coupling_size_MHz": 59.0, "highest_NQR_line_MHz": 12.5}, "La3": {"Vzz_1e21_V_per_m2": -14.8, "asymmetry": 0.71, "isotope": "139La", "quadrupole_coupling_size_MHz": 73.6, "highest_NQR_line_MHz": 14.9}, "Ni": {"Vzz_1e21_V_per_m2": -4.94, "asymmetry": 0.16, "isotope": "61Ni", "quadrupole_coupling_size_MHz": 19.3, "highest_NQR_line_MHz": 9.71}, "Au": {"Vzz_1e21_V_per_m2": 15.5, "asymmetry": 0.78, "Vzz_axis": "at 50° to its shortest bond (to La)", "isotope": "197Au", "quadrupole_coupling_size_MHz": 205, "highest_NQR_line_MHz": 112}, "N": {"Vzz_1e21_V_per_m2": 0.45, "asymmetry": 0.67, "isotope": "14N", "quadrupole_coupling_size_MHz": 0.222, "highest_NQR_line_MHz": 0.204}}}, "structure": {"cell": {"a": 6.948, "b": 7.527, "c": 12.522, "beta": 122.37}, "sites": [["La", "4e", 0.1423, 0.0293, 0.2673], ["La", "4e", 0.2559, 0.6827, 0.0608], ["La", "4e", 0.3782, 0.2086, 0.0559], ["Ni", "2a", 0, 0, 0], ["Au", "4e", 0.3115, 0.0894, 0.7614], ["N", "2d", 0.5, 0, 0.5]], "relaxed_in": "r²SCAN", "starting_structure": "a calculated one from the Alexandria database"}, "ground_state": {"method": "r²SCAN", "program": "our DFT code", "energy_above_hull_meV_per_atom": 54, "magnetic_order": "none"}, "notes_on_the_results": {"notes": ["By Löwdin's projections in our DFT code, Au's d orbitals hold 9.54 electrons, and dxy + dx²−y² − (dxz + dyz)/2 − dz² is 0.00, with z along the axis of Vzz. These counts move charge from anions to cations, so they compare only between sites with like neighbours, and to about 0.03 electron. A positive imbalance makes Vzz more positive, but uneven p orbitals, which aren't counted, often outweigh it.", "The gradient at Au is less sure than the known error says. Those of linear gold(I) were 11 to 38% too small, and those of square-planar gold(III) up to 1.9 mm/s off, most of all where the measured one is near zero.", "The gradient at Ni is less sure than the known error says. In our repeats of gradients over 0.3 × 10²¹ V/m² that passed our other checks, our DFT code's and VASP's sizes differed by over a quarter at 17 of 48 sites of Ni, against 4% of the sites of most other elements.", "At La1, La2, La3, Ni and N, a coarser mesh of k-points may change the gradient by up to a quarter, or by 0.04 × 10²¹ V/m² where it is small.", "Where the asymmetry is near 1, Vzz's sign and axis say little."]}, "run_times": {"this_property": ["Our DFT code, r²SCAN single point with electric field gradients (20 atoms, 350 k-points): 2.8 min on 16 vCPUs (Intel Xeon).", "Our DFT code, r²SCAN single point with electric field gradients on a coarser k-mesh as a check (20 atoms, 168 k-points): 2.8 min on 4 vCPUs (Intel Xeon).", "Our DFT code, r²SCAN single point (20 atoms, 168 k-points): 34 s on 16 vCPUs (AMD EPYC).", "Together these used 65 vCPU-minutes."]}}